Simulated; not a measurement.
{"formula": "Na5GaGe2", "space_group": "P2_1/m", "property": "electric field gradients and quadrupole couplings", "method": {"name": "r²SCAN", "program": "dft", "known_error": "In our tests on 74 crystals, 83 quadrupole couplings of various elements lay typically 10% from the measured ones, and within 25% four times in five, though small ones can be far off."}, "notes": ["The gradients are for atoms at rest. Vzz is the tensor's principal value of largest size. A coupling is the size of eQVzz/h, for the isotope's tabulated quadrupole moment Q (Stone, IAEA, INDC(NDS)-0833, 2021). A site's number counts its element's sites in the structure's order."], "caution": "Some of these results are doubtful; see the notes after them.", "structure": {"cell": {"a": 5.586, "b": 9.226, "c": 8.24, "beta": 98.03}, "sites": [["Na", "2e", 0.0665, 0.25, 0.4828], ["Na", "4f", 0.1808, 0.573, 0.8853], ["Na", "4f", 0.4052, 0.5768, 0.3108], ["Ga", "2e", 0.3101, 0.25, 0.0947], ["Ge", "2e", 0.07, 0.25, 0.8396], ["Ge", "2e", 0.5398, 0.25, 0.3548]], "relaxed_in": "r²SCAN", "starting_structure": "a calculated one from the Materials Project"}, "values": {"sites": {"Na1": {"Vzz_1e21_V_per_m2": 1.61, "asymmetry": 0.43, "isotope": "23Na", "quadrupole_coupling_size_MHz": 4.06, "highest_NQR_line_MHz": 2.09}, "Na2": {"Vzz_1e21_V_per_m2": 1.43, "asymmetry": 0.38, "isotope": "23Na", "quadrupole_coupling_size_MHz": 3.6, "highest_NQR_line_MHz": 1.84}, "Na3": {"Vzz_1e21_V_per_m2": -0.67, "asymmetry": 0.88, "isotope": "23Na", "quadrupole_coupling_size_MHz": 1.69, "highest_NQR_line_MHz": 0.947}, "Ga": {"Vzz_1e21_V_per_m2": -17.5, "asymmetry": 0.03, "Vzz_axis": "towards a neighbouring Ge", "isotope": "69Ga", "quadrupole_coupling_size_MHz": 72.4, "highest_NQR_line_MHz": 36.2}, "Ge1": {"Vzz_1e21_V_per_m2": 1.94, "asymmetry": 0.39, "isotope": "73Ge", "quadrupole_coupling_size_MHz": 9.21, "highest_NQR_line_MHz": 1.52}, "Ge2": {"Vzz_1e21_V_per_m2": -2.06, "asymmetry": 0.25, "isotope": "73Ge", "quadrupole_coupling_size_MHz": 9.77, "highest_NQR_line_MHz": 1.62}}}, "ground_state": {"method": "r²SCAN", "program": "dft", "energy_above_hull_meV_per_atom": 0, "magnetic_order": "none"}, "notes_on_the_results": {"notes": ["By Löwdin's projections, Ga's p orbital along the axis of Vzz holds 0.82 electrons, and the two across it 0.77 each on average. These counts move charge from anions to cations, so they compare only between sites with like neighbours, and to about 0.03 electron. In our tests an imbalance of under 0.2 electron followed the gradient poorly.", "Where the asymmetry is near 1, Vzz's sign and axis say little.", "The remaining notes are on the crystal's structure and ground state.", "In r²SCAN, a gap as narrow as this crystal's is often half the real one, or less."]}, "run_times": {"this_property": ["r²SCAN single point with electric field gradients (16 atoms, 84 k-points): 10 s on 16 vCPUs (AMD EPYC).", "r²SCAN single point (16 atoms, 84 k-points): 14 s on 16 vCPUs (AMD EPYC).", "Together these used 6.4 vCPU-minutes."]}}